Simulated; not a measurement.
{"formula": "Ba5LaS6", "space_group": "C2/m", "property": "Bader charges", "method": {"name": "r²SCAN+rVV10, with Bader's analysis of the density", "program": "our DFT code", "known_error": "In our tests on over 100 crystals, our DFT code's and VASP's mean charges of an element differed by 0.01 e in the median, and by about 0.3 e at most, in perchlorates, where our DFT code's match a calculation with all the electrons."}, "notes": ["A Bader charge is not an oxidation state: in a salt it's usually smaller, and in an alloy it also counts how the atoms share the space.", "Our own script averages the atoms' charges, and gives any maximum of the density on a bond between two like atoms of a non-metal or metalloid to those atoms.", "Electrons between the atoms, as in an electride, count as an atom's unless the density has a maximum there."], "structure": {"cell": {"a": 7.705, "b": 13.321, "c": 7.686, "beta": 109.51}, "sites": [["Ba", "2a", 0, 0, 0], ["Ba", "4g", 0, 0.3302, 0], ["Ba", "4h", 0, 0.166, 0.5], ["La", "2d", 0, 0.5, 0.5], ["S", "4i", 0.2662, 0, 0.7405], ["S", "8j", 0.2368, 0.3425, 0.7382]], "relaxed_in": "r²SCAN+rVV10", "starting_structure": "a calculated one from the Alexandria database"}, "values": {"mean_charges_e": {"Ba": 1.4, "La": 1.86, "S": -1.47}, "mean_basin_volumes_Å3": {"Ba": 27.7, "La": 22.8, "S": 35.1}}, "ground_state": {"method": "r²SCAN+rVV10", "program": "our DFT code", "energy_above_hull_meV_per_atom": 18, "magnetic_order": "none"}, "notes_on_the_results": {"notes": ["The remaining notes are on the crystal's structure and ground state.", "The ground state's Fermi level lies about 0.6 eV above a gap of about 2.4 eV, with 1 electron between them for every 12 atoms."]}, "run_times": {"this_property": ["Our DFT code, r²SCAN+rVV10 single point with Bader charges (12 atoms, 294 k-points): 19 s on 16 vCPUs (AMD EPYC)."]}}